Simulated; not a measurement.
{"material": "amorphous SiO₂/largely crystalline HfO₂ with an oxide layer of 75% V and 25% Sn", "family": "dipole layers between amorphous silica and largely crystalline hafnia", "design": {"dopant": "Sn", "codopant": "V", "share": 75}, "added_cations_1e14_per_cm2": {"Sn": 1.81, "V": 5.44}, "method": "Learned potentials made this structure. NEP89 quenched the two films, and PET-MAD relaxed them, and then, with every mass set to 25 u, melted the middle of the stack at 5000 K, held it at 3200 K for 4.5 ps, cooled it to 1400 K in 9 ps and then to 100 K, and relaxed it. r²SCAN at 500 eV (PAW, Γ point, dipole correction) then relaxed it for up to 12 steps, towards 0.12 eV/Å. Atoms tagged 0 stayed where the potentials put them, and those tagged 2 moved as one body. The undoped stacks' and crystalline oxides' values were calculated beforehand in the DFT code, with the same PAW files. A threshold shift is the vacuum step of a blank, which is the same stack with a layer of HfO₂, less this stack's.", "check_against_measurements": "This method missed its check: for six elements, differences between mean shifts were 0.32 V off, where 0.25 was allowed and predicting no change gives 0.44. That supports a large change's direction, and not its size. The other quantities are unchecked. No measured shift was compared for Sn. No measured shift was compared for V.", "limits": "There is no silicon channel, gate metal or fixed charge, and the layer was put at the interface by hand. The potentials have no explicit long-range electrostatics. PET-MAD's energies favour large dipoles more than r²SCAN's do, so it probably exaggerates differences between layers. The slab's free faces can set its gap. The melt's height is fixed by an assumed volume for each oxide, which the added thickness mostly repeats.", "note": "This is one small glass. Its step scatters from glass to glass by 0.6 to 1.2 V, depending on the layer, so only the mean of many is a prediction. A state's shares are as the DFT code divides it among the atoms, and another division would give other shares.", "zero_of_the_shifts": "The blank only adds HfO₂ to HfO₂, which should shift nothing, yet its vacuum step lies 0.26 ± 0.05 V from that of the stack with no layer, for an unknown cause. So the zero of these shifts is unsure by about that much, and those from the blank were mostly more negative than the measured ones. This layer's mean shift is negative from the blank and positive from the stack with no layer, so the calculation doesn't show which way it moves a threshold.", "threshold_shift_of_all_cells_V": {"mean": -0.144, "standard_error": 0.078, "cells": 119, "mean_from_the_stack_with_no_layer": 0.134}, "r2SCAN": {"vacuum_step_hafnia_less_silica_eV": 0.044, "slab_gap_eV": 1.621, "highest_filled_state_shares": {"O": 0.95, "Si": 0.0, "Hf": 0.04, "V": 0.0, "Sn": 0.0}, "lowest_empty_state_shares": {"O": 0.28, "Si": 0.02, "Hf": 0.0, "V": 0.69, "Sn": 0.0}, "threshold_shift_V": -2.043, "largest_force_left_eV_per_angstrom": 0.105, "dopants": {"Sn": {"effective_coordination_number": 4.84, "oxygen_bond_angstrom": 2.01, "share_of_its_oxygens_on_Si": 0.0, "share_of_its_oxygens_on_Hf": 0.8}, "V": {"effective_coordination_number": 3.87, "oxygen_bond_angstrom": 1.72, "share_of_its_oxygens_on_Si": 0.17, "share_of_its_oxygens_on_Hf": 0.62}}, "Si_O_Si_bridges": 46, "oxygens_on_one_Si": 4, "O_O_bonds": 0}, "HSE06_on_that_structure": {"vacuum_step_hafnia_less_silica_eV": 0.036, "slab_gap_eV": 2.749}, "structure_from_the_learned_potentials": {"cell_angstrom": [10.5, 10.5, 30.0], "elements": "O O O O Si O O Si O O O Si O O Si O O Si O O O O O O O O O O Si O Si O Si O O Si O Si O O O O Si O Si O O Si O O Si Si Si O O Si O O O O O Si Si O Si Si O Si Si Si O O O O O O O O O O O Hf Hf O Hf Hf O O O O O O O O O O O O O Hf O Hf O Hf O O O Hf O O O O Hf O O O O O Hf O Hf O Hf Hf Hf Hf Hf Hf Hf Hf O O O Hf Hf O O Hf O O O Hf O Hf V O O O O O V O O V O O O O Sn O O O O V O O V O Sn O V", "tags": "101111010100111100110011010010011000100010010101010101110000000101001001112111112221212111222121222222121211122211112212112111112122122222221112111111111111111111111111111", "positions_angstrom": [[0.96, 1.856, 10.02], [8.316, 8.392, 5.507], [3.39, 2.842, 11.496], [2.31, 0.367, 12.148], [0.238, 3.154, 10.629], [8.145, 5.012, 12.316], [6.318, 6.711, 5.328], [3.656, 1.234, 11.693], [1.421, 1.264, 5.582], [6.47, 1.089, 10.249], [6.534, 1.057, 6.007], [5.37, 5.598, 6.02], [5.718, 9.118, 10.187], [3.899, 4.796, 9.592], [8.694, 9.252, 11.578], [10.078, 3.04, 12.103], [9.181, 1.003, 5.648], [1.27, 0.757, 8.879], [7.635, 10.316, 12.226], [7.433, 2.456, 12.339], [0.269, 9.429, 5.783], [5.67, 9.144, 5.815], [8.469, 7.731, 12.167], [4.011, 7.299, 9.528], [2.613, 5.385, 7.623], [6.505, 6.624, 10.764], [7.86, 4.992, 8.184], [8.038, 2.604, 7.365], [2.992, 4.28, 10.837], [3.978, 0.631, 5.783], [2.709, 4.539, 6.239], [9.074, 6.129, 10.163], [5.244, 7.645, 10.588], [3.137, 3.019, 6.536], [5.168, 0.045, 8.08], [8.206, 8.943, 8.407], [1.335, 9.906, 9.78], [0.126, 0.5, 6.166], [1.202, 4.577, 5.646], [2.591, 0.856, 7.952], [1.393, 4.282, 10.521], [9.595, 8.329, 7.828], [6.825, 8.054, 6.089], [4.559, 7.758, 12.079], [2.78, 1.459, 6.451], [3.911, 0.587, 10.228], [8.992, 4.563, 5.845], [8.02, 6.363, 11.391], [10.44, 6.802, 5.854], [0.33, 4.773, 15.851], [10.389, 5.257, 6.327], [1.299, 9.764, 11.405], [3.793, 6.082, 8.464], [10.22, 9.797, 11.858], [9.452, 3.535, 9.739], [6.673, 1.101, 11.882], [3.939, 5.173, 5.351], [8.042, 10.459, 7.842], [7.034, 8.044, 7.718], [0.086, 0.824, 7.778], [4.993, 6.322, 7.42], [9.786, 8.22, 6.213], [7.77, 4.099, 6.835], [8.402, 9.068, 9.989], [9.235, 4.966, 9.054], [5.328, 0.096, 9.651], [6.305, 4.276, 6.176], [5.329, 0.082, 6.457], [8.625, 3.487, 12.742], [7.97, 1.132, 6.73], [10.423, 5.112, 7.962], [1.824, 8.242, 11.736], [4.371, 8.427, 15.486], [9.854, 7.117, 21.005], [5.672, 7.15, 24.618], [4.39, 5.503, 15.533], [4.431, 1.97, 19.25], [1.786, 3.737, 20.797], [2.078, 8.917, 19.006], [4.575, 0.112, 21.001], [8.434, 1.899, 22.855], [1.714, 8.896, 24.244], [4.3, 0.147, 23.145], [7.098, 3.703, 20.808], [9.548, 3.649, 23.145], [5.995, 5.326, 20.456], [5.712, 5.394, 22.662], [4.908, 4.783, 18.692], [1.823, 7.166, 20.842], [7.124, 0.108, 20.612], [8.113, 7.145, 24.67], [2.862, 0.147, 24.668], [3.185, 5.397, 22.856], [9.801, 1.893, 19.098], [0.421, 7.149, 24.616], [7.513, 5.338, 18.802], [5.672, 3.646, 24.62], [0.464, 8.895, 22.659], [2.862, 3.646, 24.672], [1.713, 5.396, 24.244], [8.113, 0.146, 24.668], [6.966, 8.896, 24.245], [3.177, 3.343, 17.165], [1.714, 1.894, 24.244], [4.575, 7.006, 20.874], [0.462, 5.397, 22.658], [9.771, 0.194, 21.038], [6.02, 8.944, 20.534], [9.311, 7.03, 17.602], [3.185, 1.898, 22.856], [8.436, 8.896, 22.855], [8.433, 5.398, 22.854], [5.576, 8.885, 17.15], [6.348, 10.206, 15.638], [6.159, 2.697, 16.207], [1.894, 7.116, 16.433], [8.113, 3.648, 24.672], [5.712, 1.889, 22.662], [3.193, 3.585, 19.38], [0.462, 1.888, 22.66], [0.521, 5.989, 17.388], [5.722, 0.334, 17.885], [6.965, 1.895, 24.246], [0.551, 8.915, 20.511], [3.189, 0.228, 19.324], [0.642, 5.498, 20.626], [0.648, 1.902, 20.578], [8.599, 3.58, 19.317], [4.299, 3.648, 23.148], [5.958, 1.896, 20.526], [2.862, 7.146, 24.67], [5.713, 8.894, 22.662], [1.979, 1.951, 19.005], [9.55, 0.148, 23.143], [6.965, 5.396, 24.246], [3.185, 8.897, 22.855], [0.422, 3.649, 24.614], [4.3, 7.149, 23.145], [5.672, 0.148, 24.618], [0.421, 0.147, 24.616], [9.754, 3.657, 21.039], [8.617, 0.207, 19.143], [10.232, 4.909, 18.882], [9.55, 7.147, 23.143], [9.902, 3.314, 15.818], [1.794, 0.17, 20.782], [8.3, 0.659, 17.066], [5.113, 1.044, 12.47], [2.131, 5.619, 18.81], [4.521, 3.781, 21.009], [3.553, 7.027, 15.935], [4.618, 8.995, 19.05], [7.27, 2.075, 18.983], [2.978, 7.126, 12.444], [8.904, 3.363, 14.339], [3.063, 5.456, 11.977], [8.881, 3.474, 17.072], [2.748, 7.09, 14.033], [3.215, 7.328, 19.39], [0.588, 2.079, 16.131], [3.036, 1.825, 14.972], [7.009, 7.154, 20.244], [4.196, 7.141, 17.566], [6.696, 1.002, 16.674], [6.732, 7.126, 17.01], [3.001, 0.408, 17.165], [7.764, 7.073, 18.345], [9.898, 9.25, 18.958], [4.995, 4.12, 16.8], [7.237, 8.902, 18.606], [2.418, 1.827, 16.429]]}, "structure_after_r2SCAN": {"cell_angstrom": [10.5, 10.5, 30.0], "elements": "O O O O Si O O Si O O O Si O O Si O O Si O O O O O O O O O O Si O Si O Si O O Si O Si O O O O Si O Si O O Si O O Si Si Si O O Si O O O O O Si Si O Si Si O Si Si Si O O O O O O O O O O O Hf Hf O Hf Hf O O O O O O O O O O O O O Hf O Hf O Hf O O O Hf O O O O Hf O O O O O Hf O Hf O Hf Hf Hf Hf Hf Hf Hf Hf O O O Hf Hf O O Hf O O O Hf O Hf V O O O O O V O O V O O O O Sn O O O O V O O V O Sn O V", "tags": "101111010100111100110011010010011000100010010101010101110000000101001001112111112221212111222121222222121211122211112212112111112122122222221112111111111111111111111111111", "positions_angstrom": [[0.923, 1.853, 10.025], [8.316, 8.392, 5.507], [3.368, 2.867, 11.516], [2.29, 0.372, 12.122], [0.2, 3.148, 10.665], [8.053, 5.028, 12.21], [6.318, 6.711, 5.328], [3.63, 1.259, 11.687], [1.421, 1.264, 5.582], [6.455, 1.124, 10.262], [6.534, 1.057, 6.007], [5.37, 5.598, 6.02], [5.681, 9.16, 10.199], [3.856, 4.835, 9.636], [8.668, 9.269, 11.575], [9.998, 3.059, 12.126], [9.181, 1.003, 5.648], [1.27, 0.757, 8.879], [7.608, 10.328, 12.22], [7.394, 2.462, 12.398], [0.269, 9.429, 5.783], [5.67, 9.144, 5.815], [8.434, 7.745, 12.143], [3.995, 7.335, 9.484], [2.613, 5.385, 7.623], [6.482, 6.667, 10.692], [7.86, 4.992, 8.184], [8.038, 2.604, 7.365], [2.952, 4.316, 10.894], [3.978, 0.631, 5.783], [2.709, 4.539, 6.239], [9.071, 6.163, 10.127], [5.21, 7.678, 10.562], [3.137, 3.019, 6.536], [5.168, 0.045, 8.08], [8.206, 8.943, 8.407], [1.331, 9.905, 9.764], [0.126, 0.5, 6.166], [1.202, 4.577, 5.646], [2.591, 0.856, 7.952], [1.354, 4.281, 10.572], [9.595, 8.329, 7.828], [6.825, 8.054, 6.089], [4.534, 7.766, 12.053], [2.78, 1.459, 6.451], [3.894, 0.65, 10.207], [8.992, 4.563, 5.845], [7.985, 6.396, 11.331], [10.44, 6.802, 5.854], [-0.085, 5.447, 15.906], [10.389, 5.257, 6.327], [1.276, 9.773, 11.389], [3.793, 6.082, 8.464], [10.197, 9.807, 11.836], [9.439, 3.541, 9.741], [6.645, 1.12, 11.899], [3.939, 5.173, 5.351], [8.042, 10.459, 7.842], [7.034, 8.044, 7.718], [0.086, 0.824, 7.778], [4.993, 6.322, 7.42], [9.786, 8.22, 6.213], [7.77, 4.099, 6.835], [8.378, 9.086, 9.984], [9.235, 4.966, 9.054], [5.313, 0.137, 9.654], [6.305, 4.276, 6.176], [5.329, 0.082, 6.457], [8.55, 3.554, 12.754], [7.97, 1.132, 6.73], [10.423, 5.112, 7.962], [1.802, 8.248, 11.678], [4.046, 9.057, 15.509], [9.46, 7.892, 21.022], [5.265, 7.945, 24.666], [4.282, 6.175, 15.683], [4.082, 2.727, 19.279], [1.414, 4.527, 20.841], [1.69, 9.688, 19.054], [4.172, 0.889, 21.048], [8.028, 2.693, 22.903], [1.308, 9.69, 24.292], [3.894, 0.942, 23.192], [6.726, 4.492, 20.869], [9.141, 4.443, 23.192], [5.641, 6.118, 20.529], [5.306, 6.188, 22.71], [4.61, 5.481, 18.754], [1.44, 7.936, 20.881], [6.72, 0.903, 20.664], [7.707, 7.939, 24.718], [2.455, 0.941, 24.716], [2.778, 6.192, 22.904], [9.428, 2.682, 19.148], [0.014, 7.943, 24.664], [7.188, 6.146, 18.892], [5.265, 4.441, 24.667], [0.057, 9.689, 22.707], [2.455, 4.441, 24.72], [1.307, 6.191, 24.292], [7.706, 0.94, 24.716], [6.56, 9.69, 24.293], [2.887, 4.066, 17.203], [1.308, 2.689, 24.292], [4.194, 7.801, 20.91], [0.056, 6.192, 22.706], [9.369, 0.988, 21.079], [5.622, 9.743, 20.585], [9.0, 7.793, 17.696], [2.778, 2.692, 22.903], [8.03, 9.69, 22.903], [8.027, 6.192, 22.902], [5.235, 9.625, 17.177], [6.094, 10.798, 15.634], [5.819, 3.347, 16.092], [1.629, 7.691, 16.366], [7.706, 4.442, 24.719], [5.306, 2.683, 22.71], [2.831, 4.359, 19.436], [0.055, 2.682, 22.708], [0.169, 6.709, 17.411], [5.402, 1.108, 17.82], [6.558, 2.689, 24.294], [0.149, 9.69, 20.557], [2.805, 1.0, 19.401], [0.252, 6.273, 20.673], [0.268, 2.695, 20.631], [8.224, 4.357, 19.362], [3.892, 4.442, 23.196], [5.581, 2.7, 20.586], [2.455, 7.941, 24.717], [5.306, 9.689, 22.709], [1.621, 2.732, 19.061], [9.144, 0.942, 23.191], [6.558, 6.191, 24.294], [2.778, 9.691, 22.902], [0.015, 4.443, 24.662], [3.893, 7.943, 23.193], [5.265, 0.942, 24.665], [0.014, 0.941, 24.664], [9.372, 4.461, 21.079], [8.236, 1.003, 19.21], [9.905, 5.619, 18.882], [9.144, 7.942, 23.19], [9.55, 3.949, 15.932], [1.394, 0.95, 20.833], [7.98, 1.424, 17.097], [5.08, 1.049, 12.462], [1.781, 6.393, 18.84], [4.141, 4.559, 21.054], [3.317, 7.637, 16.03], [4.242, 9.802, 19.067], [6.885, 2.864, 19.032], [2.944, 7.173, 12.458], [8.768, 3.644, 14.35], [3.01, 5.473, 12.052], [8.422, 4.198, 17.085], [2.708, 7.312, 14.024], [2.834, 8.115, 19.443], [0.22, 2.778, 16.4], [2.563, 2.517, 15.023], [6.632, 7.957, 20.3], [3.878, 7.862, 17.673], [6.399, 1.676, 16.599], [6.425, 7.9, 17.078], [2.676, 1.138, 17.236], [7.437, 7.879, 18.431], [9.508, 10.043, 19.004], [4.76, 4.736, 16.914], [6.855, 9.692, 18.659], [2.065, 2.551, 16.528]]}, "run_times": ["melt and quench of 2 cells with the learned potential PET-MAD, 64 runs (171 atoms): 2,137 to 6,844 s each on 4 vCPUs (AMD EPYC, Intel Xeon).", "r²SCAN relaxation, 128 runs (171 atoms): 112 to 1,856 s each on 16 vCPUs (AMD EPYC, Intel Xeon).", "HSE06 single point, 4 runs (171 atoms): 634 to 1,281 s each on 16 vCPUs (AMD EPYC, Intel Xeon)."]}